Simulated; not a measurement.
{"formula": "BaAu11", "space_group": "I4_1/amd", "property": "orbital make-up of the electronic states", "method": {"name": "r²SCAN, with Löwdin's projections of the states", "program": "our DFT code", "known_error": "In our tests on 61 crystals, our DFT code and VASP agreed within 0.05 eV on a centre and 1 point on a share nine times in ten, but another choice of orbitals often changes a share by 10 to 60% of itself, and typically moves a centre by 0.1 eV, or by 0.3 for an early metal's d and 0.7 for a metal's p."}, "notes": ["Our DFT code projects the states on free atoms' orbitals, made orthogonal by Löwdin's method, and our own script averages over energy, so counts and shares are approximate.", "A shell's centre is the mean energy of the middle 80% of its filled states, over all its element's atoms, and its marks are the means around their 10% and 90% points. Its count includes its share of the bonds, so a formally empty shell has one too.", "Energies are from the Fermi level, and states are counted down to −12 eV, or −17 for Ba 5p. A shell may have gaps between its marks, so its centre is a mean and needn't be a level. Weight in a distant band can pull a mark far out, and the centre too.", "Densities of states are of both spins, and are converged to about 5%, except beside narrow peaks and in dips. Those at the Fermi level are averaged over about 0.1 eV, so beside a steep edge they take in its tail.", "The empty d shell of Ba is projected on for the shares, and not for the counts.", "The d shell of Ba is wide enough to take in part of the neighbours' states, so its weight at the Fermi level can be too high.", "These states are calculated without spin–orbit coupling, which would split Au 5d and Ba 5p."], "caution": "Some of these results are doubtful; see the notes after them.", "structure": {"origin_choice": 2, "cell": {"a": 11.399, "c": 7.457}, "sites": [["Ba", "4a", 0, 0.75, 0.125], ["Au", "4b", 0, 0.25, 0.375], ["Au", "8d", 0, 0, 0.5], ["Au", "32i", 0.1203, 0.0409, 0.1792]], "relaxed_in": "r²SCAN", "starting_structure": "a calculated one from the Alexandria database"}, "values": {"filled_shells": {"Ba 5p": {"electrons_per_atom": 6.0, "centre_eV": -13.58, "lower_mark_eV": -13.6, "upper_mark_eV": -13.3}, "Au 5d": {"electrons_per_atom": 9.8, "centre_eV": -4.2, "lower_mark_eV": -6.1, "upper_mark_eV": -2.3}}, "states_at_the_fermi_level_per_eV_per_atom": 0.29, "mean_states_per_eV_per_atom_in_ranges_from_the_fermi_level": {"−1.5 to 0 eV": 0.29, "−0.3 to 0 eV": 0.29, "0 to 0.3 eV": 0.27, "0 to 1.5 eV": 0.32}, "shares_at_the_fermi_level_percent": {"Au 5d": 27, "Ba 5d": 11, "the rest": 63}, "states_at_the_fermi_level_per_eV_per_atom_of_its_element": {"Ba 5d": 0.38, "Au 5d": 0.085}}, "ground_state": {"method": "r²SCAN", "program": "our DFT code", "energy_above_hull_meV_per_atom": 15, "magnetic_order": "none"}, "notes_on_the_results": {"notes": ["Within 1.5 eV of the Fermi level the density of states, per eV and atom and averaged over about 0.1 eV, is highest (0.38) at the upper end of that range. Within 1.5 eV of the Fermi level it is lowest (0.25) at −0.85 eV.", "The rest of the states lies in shells that aren't named, such as most elements' outer s, or in no orbital, as between the atoms. At the Fermi level it is so large that the named shells are a poor description. Most metals' empty p shells aren't projected on, so their neighbours' counts and shares take in part of that weight."]}, "run_times": {"this_property": ["Our DFT code, r²SCAN single point with density of states, 2 runs (24 atoms, 6×6×6 k-mesh, 11×11×11 k-mesh for the density of states): 2.4 to 3.5 min each on 16 vCPUs (Intel Xeon).", "Of these, the runs added for the analysis of the shells (methods run: r²SCAN) used 38 vCPU-minutes.", "Of these, the runs added for the analysis of the Fermi level (methods run: r²SCAN) used 55 vCPU-minutes.", "A calculation may also rest on runs that weren't added for it."]}}